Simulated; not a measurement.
{"formula": "VFe2Pt", "space_group": "P4/mmm", "property": "Bader charges", "method": {"name": "r²SCAN, with Bader's analysis of the density", "program": "our DFT code", "known_error": "In our tests on over 100 crystals, our DFT code's and VASP's mean charges of an element differed by 0.01 e in the median, and by about 0.3 e at most, in perchlorates, where our DFT code's match a calculation with all the electrons."}, "notes": ["A Bader charge is not an oxidation state: in a salt it's usually smaller, and in an alloy it also counts how the atoms share the space.", "Our own script averages the atoms' charges, and gives any maximum of the density on a bond between two like atoms of a non-metal or metalloid to those atoms.", "Electrons between the atoms, as in an electride, count as an atom's unless the density has a maximum there.", "The values leave out spin–orbit coupling.", "The remaining notes are on the crystal's structure and ground state.", "r²SCAN puts the magnetic metals Cr, Fe and Co too low in energy beside many of their compounds, so one that has been made can seem unstable, most of all where that element is among its competing phases.", "r²SCAN can give a metal moments that are too large, or that the real one lacks, and can choose the wrong order."], "values": {"mean_charges_e": {"V": 1.07, "Fe": 0.18, "Pt": -1.43}, "mean_basin_volumes_Å3": {"V": 9.9, "Fe": 11.6, "Pt": 19.4}}, "structure": {"cell": {"a": 3.759, "c": 3.721}, "sites": [["V", "1a", 0, 0, 0], ["Fe", "2e", 0, 0.5, 0.5], ["Pt", "1c", 0.5, 0.5, 0]], "relaxed_in": "r²SCAN", "starting_structure": "a calculated one from the Open Quantum Materials Database"}, "ground_state": {"method": "r²SCAN", "program": "our DFT code", "energy_above_hull_meV_per_atom": 36, "magnetic_order": "ferrimagnetic"}, "run_times": {"this_property": ["Our DFT code, r²SCAN single point with Bader charges (4 atoms, 3,888 k-points, spin-polarised): 91 s on 4 vCPUs (AMD EPYC)."]}}